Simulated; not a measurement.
{"film": "amorphous silicon oxycarbide with 9% C and no H", "gas": "CH₄", "method": "Plane-wave PAW DFT in VASP 6.6.1, at Γ, in fixed periodic cells with one neutral molecule or atom of the gas. The learned potential PET-MAD-S 1.6, with D3, proposed the sites and paths, and chose the optimiser's steps. Any structure here was then relaxed on r²SCAN+rVV10's own forces, with a cutoff of 400 eV and VASP's standard PAW datasets for most non-metals. Those settings also gave the vibrations, and leave multiple bonds such as N₂'s about 1% too long. Energies are single points at those structures, with more accurate datasets and a cutoff of 600 eV, in r²SCAN+rVV10, rev-vdW-DF2, PBE0-D3(BJ) and r²SCAN. The last lacks long-range dispersion, and any of them may prefer another site or path than the first's. Spin is assumed to be absent. Energies have no zero-point or thermal term, unless they say so.", "cells": "The film is modelled by 5 periodic cells, with no surface, which were chosen from 12 for a low energy and a wide gap. Each was built from chosen groups, with no dangling bond, by Wooten, Winer and Weaire's bond switching on our own rough springs, at a chosen 2.3 g/cm³, so its chemistry is assumed, and a deposited film has more defects. The learned potential PET-MAD-S 1.6 then relaxed each, with or without a brief anneal, and kept whichever of 50 or more local disturbances lowered it, and r²SCAN+rVV10 relaxed it to zero stress. This case tried 5 of them, with their atoms relaxed again in VASP.", "check_against_measurements": "This case has no verdict of its own. r²SCAN+rVV10's medians, with zero-point energy, were compared with measurements by marks that were set beforehand. For He, Ne, H₂, O₂, Ar and N₂ in plain, melt-quenched amorphous SiO₂ they're 0.07 eV from silica glass's heats of solution on average, and five bind too strongly. That passes the mark of 0.1 eV, but is 64% of their mean size, so it shows little more than that they're small. SiO₂ of ordinary density that was built by bond switching does the same.", "known_errors": "These are in r²SCAN+rVV10, with percentages of the values' mean size. A case's cells scatter by 0.12 eV (33%) on average, as a standard deviation, so a median of five is itself rough. In cells of 22 films, nearly all of light elements, eight k-points, relaxing at the final settings, or single points in a second code (our DFT code) each moved the value by at most 0.006 eV (under 2%) on average, as did eight copies of the cell with one molecule, in the learned potential. A harder search from another seed found a site more than 0.05 eV lower in 1 of 30 cells, by 0.38 eV (57% of that one).", "film_alone": {"atoms_in_a_cell": {"Si": 42, "C": 10, "O": 64}, "density_g_per_cm3": 2.39, "median_gap_at_Γ_eV": {"r²SCAN+rVV10": 5.06, "rev-vdW-DF2": 4.44, "PBE0-D3(BJ)": 6.71, "r²SCAN": 5.12}}, "definitions": "A cell's energy of solution is that of moving one molecule or atom from the vacuum to the lowest site found in that cell, and is negative where it binds. The gas has to stay whole, with no new covalent bond, though it may bind to a metal's ion, and H₂O, NH₃, HF and H₂ to any cation. The potential relaxed it from dozens of starts in each cell, and r²SCAN+rVV10 from the lowest few of those. A real film also has rare sites that cells so small lack, which could hold the first of a gas more tightly. The gas's vibrations are harmonic, with the film held. One whose force constant is negative or under 0.05 eV/Å² is listed as soft, and is raised to that wherever it's used. The film's strain energy is that of its atoms as they stand, with the gas taken away, minus the relaxed film's. Two of the film's atoms count as bonded up to 0.33 Å beyond their covalent radii's sum, but not a metal to a metal, Si or Ge, nor two cations that only share an edge. A bond is listed as broken or made only if their distance also changes by more than 0.5 Å.", "cells_with_a_value": 5, "free_gas_in_r²SCAN+rVV10": {"bonds_Å": [1.09, 1.09, 1.09, 1.09], "wavenumbers_per_cm": [1320, 1320, 1320, 1560, 1560, 3020, 3140, 3140, 3150]}, "median_energy_of_solution_eV": {"r²SCAN+rVV10": -0.34, "rev-vdW-DF2": -0.36, "PBE0-D3(BJ)": -0.37, "r²SCAN": -0.1}, "methods_with_dispersion_agree": {"on_the_sign": true, "spread_eV": 0.03, "as_a_percent_of_r²SCAN+rVV10's": 9}, "r²SCAN+rVV10's_median_with_the_gas's_zero-point_energy_eV": -0.31, "by_cell": {"cell 1": {"energy_above_the_free_gas_eV": {"r²SCAN+rVV10": -0.36, "rev-vdW-DF2": -0.37, "PBE0-D3(BJ)": -0.39, "r²SCAN": -0.1}, "r²SCAN+rVV10": {"zero-point_energy_above_the_free_gas's_eV": 0.03, "gas's_wavenumbers_per_cm": ["soft", "soft", "soft", 90, 110, 180, 1310, 1310, 1320, 1540, 1540, 3010, 3120, 3130, 3130], "gas's_bonds_Å": [1.092, 1.092, 1.092, 1.093], "nearest_contacts_Å": "H···O 2.76, H···O 2.78, H···O 2.79, H···O 2.89, H···O 2.90, H···O 2.95", "gas's_Bader_charge": 0.0, "from_its_centre_to_the_untouched_film's_nearest_atom_Å": 3.49, "film's_largest_move_Å": "O 0.01", "film's_strain_energy_eV": 0.0, "film's_bonds_changed": "none", "gas's_atoms_from_its_centre_Å": "C 0.00 0.00 0.00; H -0.47 0.84 0.52; H 1.07 -0.02 0.22; H -0.14 0.12 -1.07; H -0.46 -0.94 0.32", "film's_atoms_within_4_Å_of_that_centre": "O 2.42 -0.28 -2.51; O 0.04 3.43 -0.67; O -2.98 0.16 -1.88; O 2.43 -1.73 1.92; O -3.02 1.91 0.18; O -1.56 0.60 3.27; O 2.69 0.91 2.43; O 1.65 3.10 1.35; O 3.76 0.45 -0.32; O 0.96 -0.44 3.75"}}, "cell 2": {"energy_above_the_free_gas_eV": {"r²SCAN+rVV10": -0.33, "rev-vdW-DF2": -0.35, "PBE0-D3(BJ)": -0.36, "r²SCAN": -0.1}, "r²SCAN+rVV10": {"zero-point_energy_above_the_free_gas's_eV": 0.03, "gas's_wavenumbers_per_cm": ["soft", 70, 80, "soft", 130, 160, 1310, 1310, 1320, 1540, 1540, 3000, 3120, 3120, 3120], "gas's_bonds_Å": [1.092, 1.092, 1.093, 1.093], "nearest_contacts_Å": "H···O 2.77, H···O 2.84, H···O 3.03, H···O 3.04, H···O 3.06, H···O 3.11", "gas's_Bader_charge": 0.01, "from_its_centre_to_the_untouched_film's_nearest_atom_Å": 3.34, "film's_largest_move_Å": "O 0.02", "film's_strain_energy_eV": 0.0, "film's_bonds_changed": "none", "gas's_atoms_from_its_centre_Å": "C 0.00 0.00 0.00; H 0.45 -0.75 0.66; H 0.31 -0.18 -1.03; H 0.33 1.00 0.30; H -1.09 -0.06 0.07", "film's_atoms_within_4_Å_of_that_centre": "O -1.63 2.31 -1.78; O -1.29 0.13 3.17; O 0.29 -2.66 -2.43; O -1.51 -3.31 0.32; O 1.05 -3.64 -0.03; O 2.05 -0.34 -3.18; O 1.31 0.71 3.53"}}, "cell 3": {"energy_above_the_free_gas_eV": {"r²SCAN+rVV10": -0.33, "rev-vdW-DF2": -0.34, "PBE0-D3(BJ)": -0.36, "r²SCAN": -0.09}, "r²SCAN+rVV10": {"zero-point_energy_above_the_free_gas's_eV": 0.03, "gas's_wavenumbers_per_cm": ["soft", "soft", "soft", 100, "soft", 140, 1300, 1310, 1310, 1540, 1540, 3010, 3120, 3130, 3130], "gas's_bonds_Å": [1.091, 1.092, 1.092, 1.093], "nearest_contacts_Å": "H···O 2.61, H···O 2.83, H···O 2.94, H···O 2.97, H···O 2.99, H···O 2.99", "gas's_Bader_charge": 0.0, "from_its_centre_to_the_untouched_film's_nearest_atom_Å": 3.44, "film's_largest_move_Å": "O 0.02", "film's_strain_energy_eV": 0.0, "film's_bonds_changed": "none", "gas's_atoms_from_its_centre_Å": "C 0.00 0.00 0.00; H 1.09 0.05 -0.01; H -0.36 -0.34 -0.97; H -0.41 0.99 0.21; H -0.32 -0.70 0.78", "film's_atoms_within_4_Å_of_that_centre": "O 1.79 2.47 -1.61; O -3.30 -0.86 0.65; O 1.03 2.12 2.67; O 0.12 -2.64 2.45; O 2.90 2.08 0.77; O -2.11 -2.73 -1.31; O -2.96 1.74 1.46; O -0.49 -3.79 0.34; O -0.39 -0.62 3.83; O 3.25 -0.60 2.13"}}, "cell 4": {"energy_above_the_free_gas_eV": {"r²SCAN+rVV10": -0.34, "rev-vdW-DF2": -0.36, "PBE0-D3(BJ)": -0.37, "r²SCAN": -0.11}, "r²SCAN+rVV10": {"zero-point_energy_above_the_free_gas's_eV": 0.03, "gas's_wavenumbers_per_cm": ["soft", "soft", "soft", "soft", 130, 160, 1300, 1310, 1310, 1540, 1540, 3000, 3110, 3120, 3120], "gas's_bonds_Å": [1.092, 1.093, 1.093, 1.093], "nearest_contacts_Å": "H···O 3.01, H···O 3.02, H···O 3.05, H···O 3.06, H···O 3.08, H···O 3.12", "gas's_Bader_charge": 0.01, "from_its_centre_to_the_untouched_film's_nearest_atom_Å": 3.35, "film's_largest_move_Å": "O 0.01", "film's_strain_energy_eV": 0.0, "film's_bonds_changed": "none", "gas's_atoms_from_its_centre_Å": "C 0.00 0.00 0.00; H -0.56 0.48 -0.81; H -0.27 0.47 0.95; H 1.07 0.11 -0.17; H -0.24 -1.06 0.03", "film's_atoms_within_4_Å_of_that_centre": "O -3.35 -0.34 -0.04; O 0.02 -1.55 -3.12; O 0.13 3.46 0.54; O 1.96 -2.40 -1.81; O 0.12 3.15 -2.15; O -3.17 2.29 -0.03; O 0.20 -3.47 1.80; Si -3.71 1.01 0.83; O -2.72 -1.64 -2.38"}}, "cell 5": {"energy_above_the_free_gas_eV": {"r²SCAN+rVV10": -0.37, "rev-vdW-DF2": -0.37, "PBE0-D3(BJ)": -0.38, "r²SCAN": -0.1}, "r²SCAN+rVV10": {"zero-point_energy_above_the_free_gas's_eV": 0.04, "gas's_wavenumbers_per_cm": ["soft", "soft", 100, 120, 180, 190, 1310, 1310, 1310, 1540, 1540, 3000, 3100, 3120, 3140], "gas's_bonds_Å": [1.091, 1.091, 1.094, 1.094], "nearest_contacts_Å": "H···O 2.77, H···O 2.85, H···O 2.86, H···O 2.87, H···O 2.95, H···O 3.08", "gas's_Bader_charge": 0.0, "from_its_centre_to_the_untouched_film's_nearest_atom_Å": 3.15, "film's_largest_move_Å": "O 0.08", "film's_strain_energy_eV": 0.0, "film's_bonds_changed": "none", "gas's_atoms_from_its_centre_Å": "C 0.00 0.00 0.00; H 0.39 -0.09 1.02; H 0.70 0.57 -0.61; H -0.97 0.51 0.02; H -0.13 -0.99 -0.44", "film's_atoms_within_4_Å_of_that_centre": "O -1.72 -1.37 2.31; O -0.77 1.55 -2.87; O 1.14 3.17 0.99; O 2.00 -0.65 -2.83; O -1.55 3.07 1.18; O -2.66 -0.10 -2.52; O -0.41 3.56 -1.16; Si -0.29 3.77 0.44; O 1.15 1.71 3.23; O -1.98 1.30 3.04; Si -2.65 -0.17 2.93"}}}, "run_times": ["r²SCAN+rVV10 relaxation and vibrations of the free gas, in VASP (5 atoms): 632 s on 16 vCPUs (Intel Xeon).", "single points in r²SCAN+rVV10, then rev-vdW-DF2, then r²SCAN, then PBE0-D3(BJ), in VASP, 16 runs (5 to 121 atoms): 166 to 1,979 s each on 16 vCPUs (AMD EPYC, Intel Xeon).", "r²SCAN+rVV10 relaxation of the film alone, in VASP, 6 runs (116 atoms): 166 to 536 s each on 16 vCPUs (AMD EPYC, Intel Xeon).", "the search for sites and paths with the learned potential PET-MAD-S 1.6, 5 runs (121 atoms): 2,029 to 6,797 s each on 16 vCPUs (AMD EPYC).", "r²SCAN+rVV10 relaxation of the gas at a site, in VASP, 19 runs (121 atoms): 167 to 1,280 s each on 16 vCPUs (AMD EPYC, Intel Xeon).", "r²SCAN+rVV10 search for the saddle at a top, in VASP, 10 runs (121 atoms): 265 to 928 s each on 16 vCPUs (AMD EPYC, Intel Xeon).", "r²SCAN+rVV10 relaxations from both sides of the highest top, in VASP, 5 runs (121 atoms): 1,215 to 3,108 s each on 16 vCPUs (AMD EPYC, Intel Xeon).", "single points in r²SCAN+rVV10, in VASP, 10 runs (116 atoms): 194 to 429 s each on 16 vCPUs (AMD EPYC, Intel Xeon).", "r²SCAN+rVV10 vibrations of the gas in the held film, in VASP, 10 runs (121 atoms): 1,228 to 2,486 s each on 16 vCPUs (AMD EPYC, Intel Xeon)."]}